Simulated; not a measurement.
{"formula": "Ag3TeS4", "space_group": "I-42m", "property": "electric field gradients and quadrupole couplings", "method": {"name": "r²SCAN+rVV10", "program": "dft", "known_error": "In our tests on 74 crystals, 83 quadrupole couplings of various elements lay typically 10% from the measured ones, and within 25% four times in five, though small ones can be far off."}, "notes": ["The gradients are for atoms at rest. Vzz is the tensor's principal value of largest size. A coupling is the size of eQVzz/h, for the isotope's tabulated quadrupole moment Q (Stone, IAEA, INDC(NDS)-0833, 2021). A site's number counts its element's sites in the structure's order.", "Spin–orbit coupling is left out, which can move the gradients at and beside Te. In our tests it moved some heavy elements' by next to nothing, and Bi's in Bi₂Se₃ by over half."], "caution": "Some of these results are doubtful; see the notes after them.", "structure": {"cell": {"a": 5.851, "c": 11.318}, "sites": [["Ag", "2a", 0, 0, 0], ["Ag", "4d", 0, 0.5, 0.25], ["Te", "2b", 0, 0, 0.5], ["S", "8i", 0.2473, 0.2473, 0.3753]], "relaxed_in": "r²SCAN+rVV10", "starting_structure": "a calculated one from the Alexandria database"}, "values": {"sites": {"Ag1": {"Vzz_1e21_V_per_m2": 6.13, "asymmetry": 0.0}, "Ag2": {"Vzz_1e21_V_per_m2": -2.2, "asymmetry": 0.0}, "Te": {"Vzz_1e21_V_per_m2": -0.21, "asymmetry": 0.0}, "S": {"Vzz_1e21_V_per_m2": 15.5, "asymmetry": 0.04, "Vzz_axis": "towards a neighbouring Te", "isotope": "33S", "quadrupole_coupling_size_MHz": 26.0, "highest_NQR_line_MHz": 13.0}}}, "ground_state": {"method": "r²SCAN+rVV10", "program": "dft", "energy_above_hull_meV_per_atom": 143, "magnetic_order": "none"}, "notes_on_the_results": {"notes": ["Among the atoms of S, Vzz lies along 4 different directions.", "By Löwdin's projections, S's p orbital along the axis of Vzz holds 1.28 electrons, and the two across it 1.74 each on average. These counts move charge from anions to cations, so they compare only between sites with like neighbours, and to about 0.03 electron. In our tests such counts followed large changes of a gradient, but not always those of about 10%.", "At Ag1, Ag2 and Te, a coarser mesh of k-points may change the gradient by up to a quarter, or by 0.04 × 10²¹ V/m² where it is small."]}, "run_times": {"this_property": ["r²SCAN+rVV10 single point with electric field gradients, 2 runs (8 atoms): 11 s (972 k-points) and 20 s (2,025 k-points) on 16 vCPUs.", "r²SCAN+rVV10 single point (8 atoms, 432 k-points): 28 s on 4 vCPUs (AMD EPYC).", "Together these used 10 vCPU-minutes."]}}